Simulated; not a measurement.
{"formula": "Rh4CuGa3", "space_group": "Pmmm", "property": "optical response and colour of a metal", "method": {"name": "r²SCAN", "program": "dft", "known_error": "In our tests on 21 metals, its reflectance near 633 nm missed the measured one by 4 percentage points in the median, but by 19 to 28 in copper, TiN and AuAl₂, and in an earlier test by 38 in VN."}, "notes": ["The spectrum is that of independent particles, without local fields or spin–orbit coupling. The free electrons' damping isn't calculated, but taken as 0.1 eV. The transitions between bands are smeared by 0.1 eV, and their lifetimes, which would smooth peaks and dips, are left out.", "A reflectance is a flat surface's at normal incidence, and the colour is that of its mirror reflection in daylight. They and ε are means over polarisations. The film is free-standing and has that mean ε, and the sunlight is AM1.5G. The sphere is far smaller than the wavelength, and a value for a range is a mean over photon energy.", "The lowest plasmon is taken as the first energy at which ε₁ rises through zero with an ε₂ under 2, or under 5 if that zero is sharp. The strongest peak of energy loss can lie far higher. Over 8 eV ε₁ often grazes zero, so the plasmon can be many eV wide, and another zero could have counted. Its energy hasn't been tested against measurement."], "structure": {"cell": {"a": 2.987, "b": 4.218, "c": 8.434}, "sites": [["Rh", "1a", 0, 0, 0], ["Rh", "1c", 0, 0, 0.5], ["Rh", "2r", 0, 0.5, 0.2561], ["Cu", "1f", 0.5, 0.5, 0], ["Ga", "1h", 0.5, 0.5, 0.5], ["Ga", "2s", 0.5, 0, 0.2416]], "relaxed_in": "r²SCAN", "starting_structure": "a calculated one from the Alexandria database"}, "values": {"unscreened_plasma_energy_of_free_electrons_eV": 4.33, "least_unscreened_plasma_energy_over_polarisations_eV": 4.15, "polarisation_of_plasmon_and_onset": "along a", "lowest_plasmon_eV": 19.05, "interband_onset_eV": null, "reflectance_percent": {"450 nm": 50, "550 nm": 52, "633 nm": 54, "650 nm": 54}, "permittivity_at_633_nm": {"ε1": 0.43, "ε2": 21}, "interband_ε2": {"0.5 eV": 44, "0.75 eV": 30, "1 eV": 27, "1.25 eV": 24, "1.5 eV": 24, "2 eV": 20, "3 eV": 13, "5 eV": 5.1}, "colour_CIELAB": {"L*": 77, "a*": 2, "b*": 2, "C*": 3}, "sunlight_absorbed_by_an_opaque_piece_percent": 44, "daylight_through_a_10_nm_film_percent": 25, "width_of_hyperbolic_range_eV": 0.0, "absorption_of_a_small_sphere_in_water_um2_per_um3": {"400 to 700 nm": 16, "700 to 1350 nm": 5.6}, "mean_interband_ε2_from_800_to_2500_nm": 28}, "ground_state": {"method": "r²SCAN", "program": "dft", "energy_above_hull_meV_per_atom": 24, "magnetic_order": "none"}, "notes_on_the_results": {"notes": ["The free electrons' plasma energy is 4.33 eV (4.6 along a, 4.2 along b and 4.2 along c). The plasmon is given for light polarised along a, where the crystal conducts best. That polarisation's ε₁ first rises through zero at 1.07 eV, but with an ε₂ of 22 that is too damped to count as a plasmon. The lowest zero that is sharp, or has little loss, is the plasmon at 19.05 eV.", "For light polarised along a, the ε₂ of the transitions between bands is already over 1 at 0.3 eV, the lowest energy that is looked at, so no onset is given. A clear window, in which it stays under 1 just above the plasmon, is looked for only where the plasmon lies under 5 eV.", "At 633 nm, by axis, ε is 0.79 + 21i along a, 0.68 + 20i along b and −0.20 + 23i along c. Depending on the polarisation, it reflects 54% along a, 53% along b and 56% along c, a contrast of 2 points by the unrounded values.", "Between 0.5 and 5 eV, a small sphere of it in water absorbs with its most prominent peak at 4.66 eV, where its cross-section for each volume is 63 μm² per μm³ and ε is −0.50 + 5.8i for the polarisation that absorbs most. The sphere's plasmon needs ε₁ near −3.5 and a small ε₂.", "From 1.44 eV to 1.75 eV, ε₁ is negative for one polarisation and positive for another, and that is the widest of several such stretches. But to count as hyperbolic it has to be larger in size than ε₂ in both, and no such range is 0.05 eV wide. Within that stretch it comes nearest at 1.60 eV, where ε is 2.0 + 25i along a, −1.7 + 23i along b and 4.4 + 23i along c.", "The remaining notes are on the crystal's structure and ground state.", "The crystal lies 24 meV per atom above another structure of this formula, one built by analogy with a form of ErRh₄Ga₃, in space group R-3m."]}, "run_times": {"this_property": ["r²SCAN single point with independent-particle optics (8 atoms, 560 k-points, 280-point k-mesh for the optics, 118 bands, k·p interpolation between the k-points): 2.5 min on 4 vCPUs (AMD EPYC)."]}}